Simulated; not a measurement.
{"film": "amorphous In–Ga–Zn oxide (In:Ga:Zn = 4:2:3)", "defect": "one added H", "method": "Plane-wave PAW DFT in VASP 6.6.1, with the potentials In_d, Ga_d_GW, Zn, O and H, at 450 eV, in a periodic amorphous cell of about 72 metal atoms, made self-consistent at the one k-point (¼, ¼, ¼). Each run begins with a rough one in PBEsol, which in a charged cell gives a BRMIX warning, as it starts from neutral atoms. Every run is a single point at a structure that r²SCAN relaxed in our DFT code, in a cell that a learned potential had quenched. A defect's structure is a minimum from a search about one site. It needn't be the lowest there, nor its charge the stable one. The cell has one defect for about 100 O, and a uniform background cancels any charge. Its O are matched to the perfect film's by the least movement, which also names any vacant site, and a distance from the defect is from the nearest of that site and its H. r²SCAN and LAK are meta-GGAs, and HSE06 is a screened hybrid. A quadrupole coupling, as NMR sees it, is C_Q = eQV_zz/h, where V_zz is the largest principal value in size of the electric field gradient at the nucleus, with the atoms at rest and no spin. η is that tensor's asymmetry, from 0 to 1, and near 1 the sign of C_Q means little. Q is 2.85783 for ²H, −25.58 for ¹⁷O, 772 for ¹¹⁵In, 107 for ⁷¹Ga and 122 for ⁶⁷Zn, in mb (Pyykkö, Mol. Phys. 116, 1328, 2018), the last good to 8%. The cores are frozen, so their polarisation is left out. The atoms described are any H, any hydroxyl's O, the nearest metal to any H on metal and, where electrons are trapped, the nearby metal or pair of metals whose spheres gain most s electrons in r²SCAN. Beside an H, those must also match the metals that hold the electrons in our DFT code. If that leaves no O or no metal, the most changed one is added, which is that within 4 Å whose 1s level the defect moves most, up or down. In, Ga and Zn count as bonded to O within 2.65, 2.35 and 2.5 Å, and to H within 2.45, 2.2 and 2.25, and H to O within 1.3.", "film's_making": "The film is modelled by 6 cubic, periodic and stoichiometric cells of 168 atoms, with no surface and no hydrogen of their own. A learned potential cooled each from a melt, at 10 K/ps from 1,900 to 700 K, at no pressure. 2 more of this film's cells were dropped for beginning to crystallise. r²SCAN relaxed the cells to zero pressure, though a cube keeps a shear stress of about 1 GPa, and aged them: it put a vacancy (neutral, and +2) or a proton at each O, or a hydride beside each metal atom, relaxed, undid that and relaxed again, and kept any form that was over 0.04 eV lower with no O–O or metal–metal bond. A wider search can still find lower ones. A sputtered or ALD film isn't made so, and its structure may differ.", "known_errors": "Against PySCF's r²SCAN with all electrons in 11 small molecules, the gradients at In, Ga and Zn were on average 10 to 12% too small with the usual potentials, and 2 to 4% with semicore ones, which free the next s and p shells. With either they were about 4% too small at O, and 3% too large at H. In four cells of amorphous InGaZnO₄, semicore potentials raised In's by 10%, Ga's by 9% and Zn's by 4%. No value here is corrected for that. In five defects' cells with the usual potentials, a cutoff of 600 eV or four k-points moved an element's in r²SCAN by under 1% on average. No larger cell was tried, and no second code has repeated a film.", "lab_check": "Against seven measured couplings of Zn, Ga and O in crystalline oxides and hydroxides, r²SCAN's median miss was 20%, which misses our bar of 15%, LAK's 20% and HSE06's 18%. r²SCAN's were 20 to 26% too small at three Ga, 43% at the one Zn, and up to 17% too large at three O. With semicore potentials, which we tried afterwards, its median miss was 18%. We found none at In or H, or in a film.", "series": "Quadrupole couplings: added H atoms in amorphous In–Ga–Zn oxide (In:Ga:Zn = 4:2:3)", "cell": {"name": "cell 4, site 132", "atoms_with_no_defect": "In32 Ga16 Zn24 O96", "side_Å": 12.96, "film's_density_g/cm³": 6.04}, "charge": "−1", "hydrogen_is": "a hydroxyl", "atoms_within_4_Å_of_the_defect_or_described_below,_by_their_numbers_in_this_cell,_xyz_in_Å": "H 168: 0.00 0.00 0.00; O 92: 0.91 -0.38 -0.18; O 155: -1.45 0.27 0.71; In 24: 1.18 -1.51 1.76; O 135: -0.70 2.15 -1.45; Zn 59: -2.70 -0.22 -0.63; In 8: 1.25 -1.89 -1.61; In 21: -1.45 2.42 0.50; O 121: 0.69 0.19 2.85; Zn 53: 2.91 0.45 -0.20; In 4: -1.37 0.07 2.86; O 112: -0.87 -2.05 2.48; O 147: 1.12 -3.13 0.40; O 148: 0.25 3.02 1.60; O 165: -2.25 -0.43 -2.58; In 3: -0.81 0.96 -3.23; O 132: 3.06 -0.58 1.54; O 102: 0.67 -0.77 -3.33; O 109: 2.54 2.40 -0.79; O 131: -0.61 -3.05 -1.88; O 153: 3.37 -1.04 -1.45; Zn 57: -0.61 -3.94 -0.13; Zn 52: -3.97 2.50 1.33", "about_this_form": ["In r²SCAN this form's highest filled level lies over the conduction edge or within 0.3 eV of it, so in a larger cell the band may take its electrons.", "Its H is bonded as at charge +1, and metals nearby trap the two further electrons. Except in Ga-rich films with no In, such forms nearly always lie over their site's form at +1 in HSE06, even with the Fermi level at the conduction edge."], "nuclei": [{"nucleus": "²H of atom 168", "is": "a hydroxyl's H", "neighbours_(and_how_many_O_each_metal_has)": "nearest O at 1.003 and 1.64 Å; its O has In at 2.11 Å (6 O), Zn at 2.17 Å (5 O), In at 2.27 Å (6 O)", "C_Q_MHz": {"r²SCAN": 0.189, "LAK": 0.187, "HSE06": 0.189}, "η": {"r²SCAN": 0.04, "LAK": 0.04, "HSE06": 0.04}}, {"nucleus": "¹⁷O of atom 92", "is": "a hydroxyl's O", "neighbours_(and_how_many_O_each_metal_has)": "In at 2.11 Å (6 O), Zn at 2.17 Å (5 O), In at 2.27 Å (6 O); H at 1.003 Å", "from_the_defect_Å": 1.0, "in_the_perfect_film": "In at 2.12 Å (6 O), In at 2.14 Å (5 O), In at 2.20 Å (6 O), Zn at 2.26 Å (5 O)", "moved_from_there_Å": 0.17, "in_the_perfect_film_in_r²SCAN": {"C_Q_MHz": -3.55, "η": 0.36}, "C_Q_MHz": {"r²SCAN": -4.5, "LAK": -4.63, "HSE06": -4.55}, "η": {"r²SCAN": 0.39, "LAK": 0.36, "HSE06": 0.38}}, {"nucleus": "¹¹⁵In of atom 21", "is": "a metal with a share of the trapped electrons", "neighbours": "O at 2.10, 2.11 and 2.16 Å; nearest metal Zn at 2.65 Å", "from_the_defect_Å": 2.86, "in_the_perfect_film": "O at 2.07, 2.09, 2.14, 2.17 and 2.27 Å; nearest metal In at 3.20 Å", "moved_from_there_Å": 1.61, "s_electrons_gained_in_r²SCAN": 0.17, "in_the_perfect_film_in_r²SCAN": {"C_Q_MHz": 202, "η": 0.76}, "C_Q_MHz": {"r²SCAN": -247, "LAK": -266, "HSE06": -271}, "η": {"r²SCAN": 0.57, "LAK": 0.52, "HSE06": 0.56}}, {"nucleus": "⁶⁷Zn of atom 52", "is": "a metal with a share of the trapped electrons", "neighbours": "O at 1.92, 2.01 and 2.09 Å; nearest metal In at 2.65 Å", "from_the_defect_Å": 4.87, "in_the_perfect_film": "O at 1.93, 2.03, 2.04 and 2.11 Å; nearest metal Zn at 3.10 Å", "moved_from_there_Å": 0.39, "s_electrons_gained_in_r²SCAN": 0.09, "in_the_perfect_film_in_r²SCAN": {"C_Q_MHz": 14.7, "η": 0.67}, "C_Q_MHz": {"r²SCAN": -17.9, "LAK": -18.7, "HSE06": -19.0}, "η": {"r²SCAN": 0.65, "LAK": 0.61, "HSE06": 0.6}}], "other_atoms_within_4_Å": {"columns": "the atom (and its neighbours), its distance from the defect in Å, C_Q in MHz in the perfect film in r²SCAN, the same here in r²SCAN, LAK and HSE06, and η here in r²SCAN", "rows": ["O 155 (In2Zn, was In2Zn2) 1.64 3.12 -3.35 -3.24 -3.53 0.62", "In 24 (6 O) 2.60 116 195 194 204 0.75", "O 135 (In3) 2.69 3.66 5.15 4.69 5.43 0.34", "Zn 59 (4 O) 2.78 15.4 19.6 20.0 20.1 0.92", "In 8 (6 O) 2.78 -162 -179 -178 -186 0.04", "O 121 (In3, was In4) 2.94 -3.40 4.67 -4.27 5.00 0.98", "Zn 53 (5 O) 2.95 13.4 -11.4 -11.8 12.0 0.99", "In 4 (6 O) 3.17 272 243 241 252 0.15", "O 112 (In3Ga) 3.34 2.01 2.52 2.44 2.55 0.76", "O 147 (In3Zn) 3.35 2.61 2.61 2.41 2.78 0.52", "O 148 (In2Zn) 3.43 4.49 4.88 4.50 5.12 0.61", "O 165 (In3Zn) 3.45 1.66 -1.75 -1.60 -1.88 0.56", "In 3 (6 O) 3.47 -181 -197 -198 -207 0.53", "O 132 (In3Zn) 3.47 2.18 2.69 2.59 2.80 0.25", "O 102 (In2Ga) 3.48 4.60 4.77 4.41 5.03 0.66", "O 109 (In3Zn) 3.58 -0.72 0.97 0.93 0.98 0.69", "O 131 (In2Zn2) 3.63 2.81 2.64 2.35 2.87 0.94", "O 153 (In2Zn2) 3.82 2.54 2.72 2.55 2.85 0.48", "Zn 57 (4 O) 3.99 -19.4 -21.1 -21.4 -22.1 0.39"]}, "run_times": ["r²SCAN ground state, with core levels and field gradients, in VASP, 2 runs (168 to 169 atoms): 431 to 777 s each on 16 vCPUs (AMD EPYC).", "LAK ground state, with core levels and field gradients, in VASP (169 atoms): 543 s on 16 vCPUs (Intel Xeon).", "HSE06 ground state, with core levels and field gradients, in VASP (169 atoms): 2,445 s on 16 vCPUs (AMD EPYC)."]}